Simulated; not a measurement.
{"formula": "Zr2FeCo", "space_group": "P4/mmm", "property": "electric field gradients and quadrupole couplings", "method": {"name": "r²SCAN", "program": "dft", "known_error": "In our tests on 74 crystals, none a known magnet or with a U, 83 quadrupole couplings lay typically 10% from the measured ones, but small ones can be far off, and in four salts with nearly degenerate d orbitals Fe's Mössbauer splittings were mostly 1.6 to 3 times too large."}, "notes": ["The gradients are for atoms at rest. Vzz is the tensor's principal value of largest size. A coupling is the size of eQVzz/h, for the isotope's tabulated quadrupole moment Q (Stone, IAEA, INDC(NDS)-0833, 2021).", "The gradients are those of the magnetic state, whose order, uneven filling of the orbitals or slight distortion can give a site a gradient or an asymmetry that the structure's symmetry forbids. Where it makes a site's atoms differ, the largest is given. An NQR line leaves out the hyperfine field of that order, which would split it.", "The remaining notes are on the crystal's structure and ground state.", "r²SCAN puts the magnetic metals Cr, Fe and Co too low in energy beside many of their compounds, so one that has been made can seem unstable, most of all where that element is among its competing phases.", "r²SCAN can give a metal moments that are too large, or that the real one lacks, and can choose the wrong order."], "caution": "Some of these results are doubtful; see the notes after them.", "structure": {"cell": {"a": 4.528, "c": 3.201}, "sites": [["Zr", "2e", 0, 0.5, 0.5], ["Fe", "1a", 0, 0, 0], ["Co", "1c", 0.5, 0.5, 0]], "relaxed_in": "r²SCAN", "starting_structure": "a calculated one from the Alexandria database"}, "values": {"sites": {"Zr": {"Vzz_1e21_V_per_m2": 1.01, "asymmetry": 0.56, "isotope": "91Zr", "quadrupole_coupling_size_MHz": 4.29, "highest_NQR_line_MHz": 1.22}, "Fe": {"Vzz_1e21_V_per_m2": -0.52, "asymmetry": 0.0}, "Co": {"Vzz_1e21_V_per_m2": 0.84, "asymmetry": 0.0, "Vzz_axis": "along c", "isotope": "59Co", "quadrupole_coupling_size_MHz": 8.53, "highest_NQR_line_MHz": 1.83}}}, "ground_state": {"method": "r²SCAN", "program": "dft", "energy_above_hull_meV_per_atom": 52, "magnetic_order": "ferromagnetic"}, "notes_on_the_results": {"notes": ["By Löwdin's projections, Co's d orbitals hold 7.78 electrons, and dxy + dx²−y² − (dxz + dyz)/2 − dz² is +0.02, with z along the axis of Vzz. These counts move charge from anions to cations, so they compare only between sites with like neighbours, and to about 0.03 electron. A positive imbalance makes Vzz more positive, but uneven p orbitals, which aren't counted, often outweigh it.", "At Zr and Fe, a coarser mesh of k-points may change the gradient by up to a quarter, or by 0.04 × 10²¹ V/m² where it is small."]}, "run_times": {"this_property": ["r²SCAN single point with electric field gradients, 2 runs (4 atoms, spin-polarised): 17 s (5,746 k-points) and 72 s (15,876 k-points) on 16 vCPUs.", "r²SCAN single point (4 atoms, 3,456 k-points, spin-polarised): 1.9 min on 4 vCPUs (Intel Xeon).", "Together these used 31 vCPU-minutes."]}}